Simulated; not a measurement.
{"formula": "KCrP2S7", "space_group": "C2", "property": "surface energy and band edges", "of": {"face": "(1 0 -1)", "termination": "S, with S at 0.73 Å, P at 1.09 Å, S at 2.71 Å, KCrS3 at 3.13 Å, S at 3.44 Å and P at 3.80 Å beneath it as cut"}, "method": {"name": "r²SCAN on a slab, with HSE06 for the band edges that are marked so", "program": "dft", "known_error": "Magnets with a gap are untested, and on ten faces of other crystals ionisation energies were on average 0.8 eV too low in r²SCAN and 0.4 eV off in HSE06, and up to 1.7 and 1.1 too low."}, "notes": ["The slab was started in the crystal's magnetic order, and no other was tried at the face.", "The band edges are the crystal's own, and leave out the face's states in the gap.", "The moments are sizes, for each element's outermost atoms, however deep those lie. Each is within a sphere whose radius is about 0.4 of its atom's shortest bond, so a change in that bond at the face changes the value by that alone.", "The cut isn't flat, but goes round some atoms.", "The cut breaks 12.3 K–S (3.37 to 4.01 Å), 2.1 Cr–S (2.44 Å) and 2.1 P–S (2.14 Å) bonds per nm², for the two new faces together.", "The slab's atoms weren't shaken in DFT, so any distortion that orders the orbitals at the face may have been missed. In our tests with a U on six faces whose ions have a choice of orbitals, shaking lowered two surface energies, by 12 and 23%.", "The slab is bare and stoichiometric. A learned potential (PET-OMat) chose its cut and starting positions, from which r²SCAN relaxed it, with its middle held. A reconstruction may have been missed.", "The remaining notes are on the crystal's structure and ground state.", "r²SCAN can choose the wrong magnetic order, or give one to a crystal that really has none."], "caution": "Some of these results are doubtful; see the notes after them.", "values": {"surface_energy_J_per_m2": 0.26, "ionisation_energy_eV": 6.06, "electron_affinity_eV": 3.93, "ionisation_energy_hse06_eV": 6.61, "electron_affinity_hse06_eV": 3.57, "gap_at_face_eV": 1.92, "filled_surface_states_above_valence_top_eV": 0.21, "tensile_surface_stress_averaged_over_directions_N_per_m": 0.0, "outer_atoms_move_out_from_slab_middle_A": {"S": 0.64}, "moment_within_spheres_of_topmost_atoms_μB": {"Cr": 2.67}, "their_moment_within_spheres_in_the_crystal_μB": {"Cr": 2.72}}, "structure": {"cell": {"a": 8.581, "b": 9.698, "c": 6.406, "beta": 97.12}, "sites": [["K", "2a", 0, 0, 0], ["Cr", "2b", 0, 0.3949, 0.5], ["P", "4c", 0.2028, 0.7406, 0.5777], ["S", "2b", 0, 0.8685, 0.5], ["S", "4c", 0.1476, 0.5666, 0.7236], ["S", "4c", 0.1629, 0.3664, 0.2215], ["S", "4c", 0.1794, 0.2249, 0.6754]], "relaxed_in": "r²SCAN", "starting_structure": "a measured one from the Crystallography Open Database", "slab": {"atoms": 66, "thickness_A": 16.3, "surface_cell": {"a": 9.7, "b": 10.05, "gamma": 90.0}}}, "ground_state": {"method": "r²SCAN", "program": "dft", "energy_above_hull_meV_per_atom": 0, "magnetic_order": "antiferromagnetic"}, "notes_on_the_results": {"notes": ["Relaxing moves S atoms by up to 2.9 Å, so the values are of a face that has rearranged, and may no longer end as it was cut.", "Another cut of this face, which the learned potential puts about as low or lower, wasn't calculated to the end or failed a check.", "The remaining notes are on the crystal's structure and ground state.", "Without a U, the gap in r²SCAN of a compound with moments on an open d shell can be several times too narrow."]}, "run_times": {"this_property": ["The learned potential PET-OMat, first guess at the structure, which DFT may not use (22 atoms): 9 s on 4 vCPUs (AMD EPYC).", "The learned potential PET-OMat, screening and relaxations of candidate slabs, 3 runs (at most 96 atoms): from 2.0 min (1 face) to 9.1 min (14 faces) on 16 vCPUs, summing to 14 min.", "r²SCAN relaxation in a fixed cell, 8 runs (spin-polarised, cell with vacuum): from 43 s (44 atoms, 4 k-points, 5 steps) to 98 s (66 atoms, 6 k-points, 7 steps) on 16 vCPUs (AMD EPYC), summing to 10 min.", "r²SCAN single point, 13 runs (spin-polarised): from 10 s (22 atoms, 36 k-points) to 82 s (66 atoms, 12 k-points, cell with vacuum) on 16 vCPUs (AMD EPYC), summing to 9.1 min.", "r²SCAN single point with band energies, 4 runs (66 atoms, spin-polarised, cell with vacuum): from 2.6 min (12 k-points, bands at 17 k-points) to 3.4 min (6 k-points, bands at 14 k-points) on 16 vCPUs (AMD EPYC), summing to 12 min.", "r²SCAN single point with band energies (22 atoms, 16 k-points, bands at 1 k-point, spin-polarised): 20 s on 4 vCPUs (AMD EPYC).", "HSE06 single point with band energies (22 atoms, 16 k-points, bands at 1 k-point, spin-polarised): 28 s on 32 vCPUs (AMD EPYC).", "HSE06 single point, 2 runs (44 atoms, 4 k-points, spin-polarised, cell with vacuum): 2.8 to 3.0 min each on 16 vCPUs (AMD EPYC).", "Together these used 14 vCPU-hours.", "These runs were for 4 cuts of its faces together."]}}